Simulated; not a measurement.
{"formula": "YTiSb", "space_group": "I4/mmm", "property": "Bader charges", "method": {"name": "r²SCAN, with Bader's analysis of the density", "program": "our DFT code", "known_error": "In our tests on over 100 crystals, our DFT code's and VASP's mean charges of an element differed by 0.01 e in the median, and by about 0.3 e at most, in perchlorates, where our DFT code's match a calculation with all the electrons."}, "notes": ["A Bader charge is not an oxidation state: in a salt it's usually smaller, and in an alloy it also counts how the atoms share the space.", "Our own script averages the atoms' charges, and gives any maximum of the density on a bond between two like atoms of a non-metal or metalloid to those atoms.", "Electrons between the atoms, as in an electride, count as an atom's unless the density has a maximum there.", "The values leave out spin–orbit coupling.", "The remaining notes are on the crystal's structure and ground state.", "r²SCAN can give a metal moments that are too large, or that the real one lacks, and can choose the wrong order."], "structure": {"cell": {"a": 4.255, "c": 15.815}, "sites": [["Y", "4e", 0, 0, 0.1713], ["Ti", "4c", 0, 0.5, 0], ["Sb", "4e", 0, 0, 0.3721]], "relaxed_in": "r²SCAN", "starting_structure": "a calculated one from the Alexandria database"}, "values": {"mean_charges_e": {"Y": 1.5, "Ti": 0.61, "Sb": -2.1}, "mean_basin_volumes_Å3": {"Y": 17.7, "Ti": 16.6, "Sb": 37.3}}, "ground_state": {"method": "r²SCAN", "program": "our DFT code", "energy_above_hull_meV_per_atom": 54, "magnetic_order": "antiferromagnetic"}, "run_times": {"this_property": ["Our DFT code, r²SCAN single point with Bader charges (12 atoms, 320 k-points, spin-polarised): 41 s on 16 vCPUs (AMD EPYC)."]}}